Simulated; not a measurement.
{"material": "amorphous Hf₅₃Si₄₇ oxide", "family": "amorphous high-κ oxides", "design": {"base": "Hf", "second": "Si", "second_percent": 47, "third": null, "third_percent": 0, "fourth": null, "fourth_percent": 0, "nitrogen": 0}, "nominal_atomic_percent": {"Hf": 17.67, "O": 66.67, "Si": 15.67}, "method": "One cell of this glass, which learned potentials quenched from the melt and DFT then relaxed. One cell's values scatter about the glass's. Springs kept the hot anions from pairing. So fast a quench leaves more disorder than a real glass has, and the composition may really crystallise or unmix. VASP then calculated the cells in r²SCAN+rVV10 at one k-point, without spin. A learned potential proposes how the ions follow a strain or a field, and directions in which it slides are pinned. That can leave one cell's modulus a fifth too high. The moduli are Voigt's averages, an upper bound. Neighbours are counted within 1.32 times the cation's usual distance to its three nearest anions, and their means are over the cations. The mean bond length averages each kind of bond's median. The formation energy is from the elements' crystals and molecules, with no correction. The electrons' responses are plain r²SCAN's. The spectrum is of independent electrons on a finer mesh, with the empty bands raised by HSE06's shift. Tauc's line is fitted where α is 30,000 to 200,000 per cm, and no gap is given where it ends well below the cells' lowest transitions. The index is at 633 nm, from ε∞ in a finite field, with that spectrum's dispersion.", "check_against_measurements": {"summary": "Against measurements on dense films and bulk glasses of oxides and oxynitrides, this method's mean error, and its root-mean-square error in a change, were: density 1% low and 5% (45 cases); Young's modulus 18% low and 21% (29 cases); index 1% high and 3% (34 cases); dielectric constant κ 3% low and 37% (76 cases); Tauc gap 13% low and 23% (31 cases, and 1 with no value). Over amorphous materials of all sorts, they were 1% high and 2% for 50 bond lengths, and 1% high and 13% for 53 coordination numbers. No formation energy or thermal conductivity was compared.", "properties": {"density": {"bar": "met", "least_change_taken_as_resolved": "12%"}, "Young's modulus": {"bar": "missed, with an error in a change of 21% (23% among films), against a bar of 11% and 64% for predicting no change", "least_change_taken_as_resolved": "26%"}, "refractive index": {"bar": "missed, with an error in a change of 4.1% among films, against a bar of 3.5% and 19% for predicting no change", "least_change_taken_as_resolved": "7%"}, "dielectric constant κ": {"bar": "missed, with an error in a change of 37% (45% among films), against a bar of 15% and 90% for predicting no change", "least_change_taken_as_resolved": "57%"}, "Tauc gap": {"bar": "missed, with an error in a change of 23%, against a bar of 9% and 39% for predicting no change", "least_change_taken_as_resolved": "26%"}, "mean bond length": {"bar": "missed, with an error in a change of 2.7% among films, against a bar of 2% and 22% for predicting no change", "least_change_taken_as_resolved": "4%"}, "mean coordination number": {"bar": "missed, with an error in a change of 13% (15% among films), against a bar of 10% and 69% for predicting no change", "least_change_taken_as_resolved": "17%"}}}, "atoms_in_the_cell": {"Hf": 18, "O": 68, "Si": 16}, "density_g_per_cm3": 6.049, "youngs_modulus_gpa": 113.514, "mean_coordination": 5.118, "mean_bond_length_angstrom": 1.921, "formation_energy_ev_per_atom": -3.34, "static_dielectric_constant": 11.62, "refractive_index": 1.821, "tauc_gap_ev": 5.917, "bulk_modulus_gpa": 85.205, "shear_modulus_gpa": 44.412, "electronic_dielectric_constant": 3.243, "hse06_gap_between_levels_at_gamma_ev": 5.619, "failures": [], "structure_from_the_learned_potential": {"cubic_cell_side_angstrom": 10.935, "positions_angstrom": {"Hf": [[3.939, 10.352, 3.781], [8.447, 3.854, 9.236], [1.374, 1.751, 3.817], [6.544, 9.582, 5.757], [7.111, 3.085, 3.854], [2.106, 4.764, 5.335], [3.994, 6.079, 10.215], [8.33, 1.701, 6.755], [10.857, 10.207, 1.741], [0.577, 2.651, 7.251], [7.18, 6.545, 8.318], [5.585, 4.336, 6.477], [3.577, 1.264, 6.649], [5.393, 7.094, 2.427], [3.84, 7.42, 7.051], [5.489, 2.462, 9.309], [9.883, 2.165, 1.208], [8.797, 7.349, 0.652]], "O": [[1.952, 5.088, 10.779], [1.439, 3.088, 9.048], [7.633, 10.009, 4.135], [4.865, 2.693, 7.31], [3.964, 5.603, 2.994], [8.654, 4.816, 4.53], [3.962, 5.466, 6.002], [8.51, 10.41, 9.257], [3.442, 9.862, 10.454], [4.889, 1.425, 0.007], [1.711, 9.32, 1.419], [2.485, 2.454, 0.477], [2.673, 0.75, 4.879], [4.29, 0.707, 8.547], [5.482, 5.572, 0.621], [0.565, 1.339, 2.009], [10.426, 0.481, 10.892], [0.16, 9.922, 8.769], [3.959, 3.936, 9.846], [7.34, 8.542, 7.515], [7.037, 5.958, 6.338], [6.433, 6.141, 3.896], [6.289, 4.627, 8.405], [9.544, 8.748, 2.427], [7.139, 3.18, 5.906], [5.885, 9.826, 9.384], [10.224, 0.795, 7.071], [8.026, 5.498, 10.921], [6.802, 3.356, 10.66], [3.469, 0.773, 2.311], [3.621, 9.215, 7.933], [0.816, 4.745, 6.948], [9.755, 3.229, 10.56], [9.597, 6.307, 2.782], [8.828, 5.635, 8.454], [2.612, 9.024, 4.441], [0.724, 9.574, 6.257], [2.042, 7.554, 10.402], [10.651, 6.45, 0.507], [9.583, 3.137, 7.671], [10.0, 9.025, 0.053], [0.295, 2.521, 5.188], [2.608, 3.478, 3.689], [8.954, 0.506, 2.159], [4.947, 10.887, 5.477], [1.851, 6.928, 6.43], [7.22, 4.135, 2.174], [7.256, 0.083, 6.859], [7.156, 7.523, 1.67], [6.615, 1.334, 3.03], [2.844, 5.959, 8.442], [0.186, 7.972, 4.322], [8.575, 7.516, 4.815], [7.744, 7.973, 9.851], [1.723, 0.783, 7.489], [0.357, 6.412, 8.904], [5.076, 6.982, 8.79], [8.524, 1.58, 4.566], [2.544, 3.019, 6.346], [0.474, 5.169, 4.226], [9.946, 3.572, 2.619], [4.518, 3.174, 1.89], [5.065, 8.916, 3.112], [0.515, 10.518, 3.761], [5.229, 8.075, 5.893], [7.358, 2.157, 8.541], [3.983, 7.633, 0.833], [5.176, 3.594, 4.366]], "Si": [[4.091, 4.03, 3.178], [7.678, 6.149, 4.863], [2.785, 8.686, 0.408], [6.834, 4.644, 0.707], [0.893, 6.363, 10.437], [7.945, 0.484, 3.46], [3.875, 1.854, 1.161], [1.377, 6.052, 7.726], [9.981, 10.215, 9.899], [9.705, 7.71, 3.638], [1.056, 9.277, 4.708], [10.01, 4.891, 3.53], [4.302, 10.109, 9.097], [7.35, 9.318, 8.971], [0.472, 10.671, 7.374], [2.385, 3.543, 10.223]]}}, "structure_relaxed_by_dft": {"cubic_cell_side_angstrom": 10.925, "positions_angstrom": {"Hf": [[3.944, 10.351, 3.787], [8.441, 3.847, 9.215], [1.379, 1.741, 3.803], [6.553, 9.554, 5.744], [7.132, 3.102, 3.854], [2.11, 4.75, 5.329], [3.968, 6.079, 10.208], [8.327, 1.695, 6.744], [10.836, 10.212, 1.735], [0.58, 2.644, 7.236], [7.17, 6.537, 8.335], [5.584, 4.334, 6.469], [3.588, 1.256, 6.641], [5.387, 7.094, 2.433], [3.823, 7.41, 7.048], [5.49, 2.464, 9.29], [9.862, 2.168, 1.202], [8.79, 7.35, 0.653]], "O": [[1.934, 5.064, 10.771], [1.43, 3.071, 9.036], [7.65, 10.001, 4.132], [4.871, 2.687, 7.295], [3.951, 5.606, 2.991], [8.655, 4.817, 4.551], [3.959, 5.46, 6.006], [8.504, 10.403, 9.246], [3.424, 9.853, 10.444], [4.895, 1.417, 0.002], [1.703, 9.314, 1.431], [2.487, 2.446, 0.476], [2.674, 0.741, 4.879], [4.282, 0.714, 8.541], [5.461, 5.568, 0.616], [0.559, 1.351, 1.996], [10.408, 0.492, 10.878], [0.172, 9.911, 8.763], [3.95, 3.934, 9.824], [7.339, 8.524, 7.504], [7.019, 5.958, 6.346], [6.429, 6.115, 3.893], [6.292, 4.612, 8.408], [9.527, 8.746, 2.414], [7.139, 3.175, 5.903], [5.871, 9.813, 9.359], [10.223, 0.788, 7.059], [7.997, 5.514, 10.881], [6.799, 3.35, 10.648], [3.468, 0.776, 2.313], [3.599, 9.212, 7.923], [0.81, 4.734, 6.936], [9.75, 3.251, 10.556], [9.571, 6.302, 2.785], [8.823, 5.625, 8.424], [2.617, 9.008, 4.426], [0.728, 9.562, 6.242], [2.049, 7.522, 10.42], [10.627, 6.426, 0.519], [9.575, 3.123, 7.66], [9.996, 9.019, 0.055], [0.313, 2.543, 5.174], [2.621, 3.464, 3.694], [8.951, 0.507, 2.152], [4.957, 10.873, 5.483], [1.835, 6.93, 6.421], [7.215, 4.149, 2.166], [7.271, 0.061, 6.853], [7.149, 7.502, 1.677], [6.613, 1.348, 3.033], [2.815, 5.959, 8.439], [0.174, 7.966, 4.311], [8.548, 7.523, 4.814], [7.732, 7.976, 9.85], [1.734, 0.778, 7.475], [0.343, 6.418, 8.903], [5.054, 6.959, 8.776], [8.535, 1.577, 4.563], [2.553, 3.015, 6.342], [0.488, 5.165, 4.204], [9.907, 3.562, 2.632], [4.52, 3.174, 1.884], [5.097, 8.914, 3.156], [0.52, 10.513, 3.748], [5.224, 8.063, 5.9], [7.355, 2.146, 8.524], [3.991, 7.646, 0.852], [5.187, 3.604, 4.359]], "Si": [[4.094, 4.029, 3.173], [7.664, 6.147, 4.874], [2.78, 8.681, 0.423], [6.82, 4.648, 0.697], [0.882, 6.344, 10.436], [7.942, 0.488, 3.454], [3.882, 1.848, 1.155], [1.349, 6.052, 7.714], [9.976, 10.207, 9.886], [9.679, 7.712, 3.63], [1.058, 9.263, 4.693], [10.002, 4.887, 3.534], [4.287, 10.104, 9.09], [7.342, 9.314, 8.951], [0.486, 10.655, 7.365], [2.381, 3.529, 10.208]]}}, "run_times": ["melt and quench on the learned potential PET-MAD-S 1.6, 6 runs (102 atoms): 3,647 to 8,170 s each on 4 vCPUs (AMD EPYC, Intel Xeon).", "r²SCAN+rVV10 relaxation in VASP, 6 runs (102 atoms): 297 to 1,984 s each on 16 vCPUs (AMD EPYC, Intel Xeon).", "r²SCAN response to a field in VASP, 4 runs (102 atoms): 946 to 1,689 s each on 16 vCPUs (AMD EPYC, Intel Xeon).", "r²SCAN+rVV10 force constants in VASP, 4 runs (102 atoms): 469 to 864 s each on 16 vCPUs (AMD EPYC, Intel Xeon).", "r²SCAN+rVV10 elastic constants in VASP, 6 runs (102 atoms): 795 to 1,424 s each on 16 vCPUs (AMD EPYC, Intel Xeon).", "HSE06 levels in VASP, 4 runs (102 atoms): 144 to 257 s each on 16 vCPUs (AMD EPYC, Intel Xeon).", "r²SCAN optical spectrum in VASP, 4 runs (102 atoms): 489 to 727 s each on 16 vCPUs (AMD EPYC, Intel Xeon)."]}